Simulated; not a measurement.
{"formula": "Fe2OF3", "space_group": "Cm", "property": "refractive index and optical absorption", "method": {"name": "r²SCAN+U by independent particles, moved to HSE06's gap, without excitons, local fields, phonons or spin–orbit coupling", "program": "dft", "known_error": "We have no test on magnets, and in our tests on 54 other crystals with direct gaps over 1.2 eV, it missed the refractive index measured below the gap by 3% on average."}, "notes": ["In a magnet one shift for all transitions is crude, and those within an ion's own shell, which colour many such crystals, are missing.", "The onsets share the error of HSE06's gap. In our tests on 44 magnetic insulators of 3d metals, HSE06 missed the measured gap, mostly an edge of absorption, by 0.7 eV on average, and was usually too wide.", "Coordinates of k are in the reciprocal axes of the conventional cell.", "The remaining notes are on the crystal's structure and ground state.", "In our tests on five chlorides and bromides, the gap in r²SCAN with a U was up to 1.5 eV too narrow. We have tested no fluoride, whose gap may be several eV too narrow.", "r²SCAN+U can choose the wrong magnetic order, or give one to a crystal that really has none."], "caution": "Some of these results are doubtful; see the notes after them.", "values": {"refractive_index_at_long_wavelengths": 1.86, "electronic_permittivity": 3.47, "refractive_index_at_589_nm": 1.88, "refractive_index_at_589_nm_by_polarisation": {"along b": 1.74, "at 14° from c": 1.76, "at 58° from a": 2.12}, "birefringence_at_long_wavelengths": 0.295, "birefringence_at_589_nm": 0.384, "abbe_number": null, "onset_of_direct_absorption_at_1_per_μm_eV": 1.62, "onset_above_band_gap_eV": 0.06, "onset_of_direct_absorption_at_10_per_μm_eV": 2.98, "direct_absorption_at_589_nm_per_μm": 0.012, "efficiency_of_an_ideal_solar_cell_0.5_μm_thick_by_direct_absorption_percent": 17.4}, "structure": {"cell": {"a": 8.957, "b": 6.887, "c": 6.228, "beta": 133.19}, "sites": [["Fe", "2a", 0, 0, 0], ["Fe", "2a", 0.0032, 0, 0.5089], ["Fe", "2a", 0.4623, 0, 0.7145], ["Fe", "2a", 0.539, 0, 0.2977], ["O", "2a", 0.1814, 0, 0.4263], ["O", "2a", 0.8275, 0, 0.5945], ["F", "2a", 0.2268, 0, 1.0004], ["F", "2a", 0.7834, 0, 0.0225], ["F", "4b", 0.0021, 0.3072, 0.5258], ["F", "4b", 0.0028, 0.3042, 0.993]], "relaxed_in": "r²SCAN+U (U = 2.5 eV on Fe)", "starting_structure": "a calculated one from the Materials Project"}, "ground_state": {"method": "r²SCAN+U", "program": "dft", "energy_above_hull_meV_per_atom": 47, "magnetic_order": "ferrimagnetic"}, "notes_on_the_results": {"notes": ["Every transition is moved up by 0.59 eV, which makes the least direct gap 1.60 eV, as in HSE06. The band gap in HSE06 is 1.56 eV, and without a phonon or the flip of a spin nothing is absorbed between the two.", "The transition across r²SCAN+U's least direct gap, at the zone-boundary point k = (0, 0, 0.5), is forbidden or nearly so: its Kane energy 2|p|²/m is under 0.01 eV. No transition at that point up to 3.0 eV higher has a mean Kane energy of 1 eV.", "Some polarisation reaches 1 per μm at 1.60 eV, and at 1.76 eV all of them do, a spread of 0.16 eV. The first polarisation lies at 5° from c and the last perpendicular to the bc plane, 85° apart. In between, the strongest absorption falls back to 1.9 per μm, at 1.68 eV.", "Up to 9 eV, the mean ε₂, smoothed by 0.1 eV, has peaks of 0.83 at 1.8 eV, 2.8 at 3.7 eV, 1.7 at 4.6 eV and 2.0 at 6.4 eV.", "Light of 589 nm lies above the direct gap, so the index there is the real part of a complex one, which we haven't tested and which can change fast with the wavelength. The mean index rises by 0.3279 from 656 to 486 nm, for an Abbe number of 2.7, which doesn't count, since the crystal absorbs at or near those wavelengths.", "Sunlight (AM1.5G) offers 26.9 mA/cm² above the band gap of 1.56 eV, of which a film 500 nm thick on a mirror, with no reflection at its front, absorbs 15.1. With only the radiative loss of a perfect absorber with that gap, a film's efficiency would be 17.4%.", "The remaining notes are on the crystal's structure and ground state.", "Another structure of this formula, one from the Materials Project in space group Amm2, lies 18 meV per atom below the crystal.", "Its opposed Fe moments are equal, as in an antiferromagnet, and it counts as ferrimagnetic only because no symmetry relates their sites."]}, "run_times": {"this_property": ["HSE06 single point with band energies (12 atoms, 60 k-points, bands at 6 k-points, spin-polarised): 68 s on 16 vCPUs (Intel Xeon).", "r²SCAN+U single point with independent-particle optics (12 atoms, 294 k-points, 112 bands, k·p interpolation between the k-points, spin-polarised): 1.8 min on 16 vCPUs (AMD EPYC).", "r²SCAN+U single point with independent-particle optics (12 atoms, 294 k-points, 1 k-point for the optics, 36 empty bands, spin-polarised): 2.0 min on 16 vCPUs (Intel Xeon).", "Together these used 79 vCPU-minutes."]}}